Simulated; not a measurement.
{"formula": "Hf12InAl3", "space_group": "P4/mmm", "property": "plasma frequency and Fermi velocity", "method": {"name": "r²SCAN", "program": "The DFT code and BoltzTraP2 26.3.1", "known_error": "In our tests on 28 metals, its plasma frequencies missed the measured ones by 13% in the median and were mostly too high, most of all in the magnets Fe and FeSn, at 1.7 and 2.6 times the measured."}, "notes": ["BoltzTraP2 interpolated the bands from 2904 irreducible k-points. The sums over the Fermi surface are at 300 K, without spin–orbit coupling. The plasma frequency is Drude's, unscreened. All electrons are taken to have one mean free path λ, which isn't calculated. Correlations that make electrons heavier are left out."], "values": {"plasma_frequency_eV": 3.21, "rms_fermi_velocity_1e5_m_per_s": 3.23, "resistivity_times_mean_free_path_1e-16_ohm_m2": 16.3, "lowest_plasma_frequency_eV": 3.1, "highest_plasma_frequency_eV": 3.26, "resistivity_times_mean_free_path_along_best_axis_1e-16_ohm_m2": 15.6, "resistivity_times_mean_free_path_along_worst_axis_1e-16_ohm_m2": 18.0}, "structure": {"cell": {"a": 4.345, "c": 17.361}, "sites": [["Hf", "1a", 0, 0, 0], ["Hf", "1b", 0, 0, 0.5], ["Hf", "2g", 0, 0, 0.2525], ["Hf", "4i", 0, 0.5, 0.1296], ["Hf", "4i", 0, 0.5, 0.3762], ["In", "1c", 0.5, 0.5, 0], ["Al", "1d", 0.5, 0.5, 0.5], ["Al", "2h", 0.5, 0.5, 0.2521]], "relaxed_in": "r²SCAN", "starting_structure": "a calculated one from the Alexandria database"}, "ground_state": {"method": "r²SCAN", "program": "dft", "energy_above_hull_meV_per_atom": 12, "magnetic_order": "none"}, "notes_on_the_results": {"notes": ["The plasma frequency is 3.26 eV in the ab plane and 3.10 along c, with a root mean square of 3.21. On their own k-mesh, these sums have 0.77 states per eV and atom at the Fermi level.", "The resistivity times λ is 15.6 × 10⁻¹⁶ Ω m² in the ab plane and 18.0 along c, with a harmonic mean of 16.3."]}, "run_times": {"this_property": ["r²SCAN single point with band energies, 13 runs (16 atoms, 243 k-points): from 26 s (bands at 40 k-points) to 2.6 min (bands at 1,088 k-points) on 16 vCPUs, summing to 17 min.", "BoltzTraP2, band interpolation and Boltzmann transport, 6 runs (16 atoms): from 2 s (12 bands, 40 irreducible k-points) to 69 s (13 bands, 2,904 irreducible k-points) on 4 vCPUs (AMD EPYC), summing to 91 s.", "Together these used 4.5 vCPU-hours."]}}